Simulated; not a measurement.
{"formula": "Sb2Te3", "space_group": "R-3m", "property": "sound speeds, the Debye temperature, and rough estimates of the thermal conductivity", "method": {"name": "Christoffel's equation for sound, starting from the crystal as relaxed in PBE+D3", "program": "dft", "run_in": "PBE+D3", "by_quantity": ["Debye temperature, longitudinal speed of sound, transverse speed of sound: PBE+D3, from the elastic constants"], "in_general": "The elastic constants, from strained cells in the ground state's own method, give the speeds and the Debye temperature. Cahill's model gives the conductivity of a glass, and Slack's formula a rough one for the crystal, with no scattering calculated and the anharmonicity guessed from Poisson's ratio. In our test on 51 measured crystals, with r²SCAN's elastic constants, Slack's was typically off by a factor of 2.6, either way. The ground state's own program gives the stresses. Our own scripts fit the elastic constants to them, and apply the published formulas."}, "caution": "Some of these results are doubtful; see the notes after them.", "values": {"longitudinal_sound_speed_of_a_polycrystal_in_km/s": 3.33, "shear_sound_speed_of_a_polycrystal_in_km/s": 1.96, "Debye_mean_of_the_sound_speeds_in_km/s": 2.08, "highest_sound_speed_in_any_direction_in_km/s": 4.08, "lowest_sound_speed_in_any_direction_in_km/s": 1.5, "acoustic_impedance_of_a_polycrystal_in_MRayl": 21.9, "Debye_temperature_from_the_elastic_constants_in_K": 196, "least_lattice_thermal_conductivity_at_300_K_by_Cahill's_model_in_W/(m_K)": 0.39, "lattice_thermal_conductivity_at_300_K_by_Slack's_formula_in_W/(m_K)": null}, "structure": {"cell": {"a": 4.273, "c": 29.932}, "sites": [["Sb", "6c", 0, 0, 0.3989], ["Te", "3a", 0, 0, 0], ["Te", "6c", 0, 0, 0.2105]], "relaxed_in": "PBE+D3", "starting_structure": "a measured one from the Crystallography Open Database"}, "notes_on_the_results": {"notes": ["Sound, from the elastic constants by the DFT code's PBE+D3: in a polycrystal 3.33 km/s lengthwise and 1.96 in shear, from a bulk modulus of 39.1 GPa, a shear modulus of 25.4 GPa and a density of 6.59 g/cm³. Its acoustic impedance is 21.9 MRayl.", "The three waves' speeds in km/s are 3.52, 2.81 and 1.50 along a; 2.76, 2.32 and 2.32 along c. Over all directions they range from 1.50 to 4.08.", "Debye temperature: 196 K, from a mean speed of 2.08 km/s, which is over the single crystal's directions and weights the slowest waves most.", "Cahill's model gives 0.39 W/(m K) at 300 K for the conductivity that its lattice would have as a glass, which is roughly the least that it could have.", "In PBE+D3 it is a metal, whose electrons carry and scatter heat, so Slack's estimate is left out.", "A strain moves atoms by up to 0.09 Å, so a constant may depend on the strain's size."]}, "run_times": {"this_calculation": ["PBE+D3 relaxation in a fixed cell for the elastic constants, 5 runs (5 atoms, 16×16×16 k-mesh): from 31 s (3 steps) to 4.5 min (4 steps) on 16 vCPUs, summing to 10 min.", "PBE+D3 single point for the elastic constants (5 atoms, 16×16×16 k-mesh): 5 s on 16 vCPUs (AMD EPYC).", "Together these used 2.8 vCPU-hours."]}}